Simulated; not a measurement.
{"formula": "K8BaTe6", "space_group": "I-42m", "property": "Bader charges", "method": {"name": "r²SCAN+rVV10, with Bader's analysis of the density", "program": "our DFT code", "known_error": "In our tests on over 100 crystals, our DFT code's and VASP's mean charges of an element differed by 0.01 e in the median, and by about 0.3 e at most, in perchlorates, where our DFT code's match a calculation with all the electrons."}, "notes": ["Sites are numbered by element in the order of the structure's list, and are given only where an element's atoms differ by 0.05 e or more.", "A Bader charge is not an oxidation state: in a salt it's usually smaller, and in an alloy it also counts how the atoms share the space.", "Our own script averages the atoms' charges, and gives any maximum of the density on a bond between two like atoms of a non-metal or metalloid to those atoms.", "Electrons between the atoms, as in an electride, count as an atom's unless the density has a maximum there.", "The values leave out spin–orbit coupling."], "values": {"mean_charges_e": {"K": 0.78, "Ba": 1.35, "Te": -1.26}, "charges_of_unlike_sites_e": {"Te1": -0.86, "Te2": -1.46}, "mean_basin_volumes_Å3": {"K": 23.2, "Ba": 34.4, "Te": 58.9}}, "structure": {"cell": {"a": 13.667, "c": 6.146}, "sites": [["K", "16j", 0.0882, 0.2793, 0.2592], ["Ba", "2a", 0, 0, 0], ["Te", "4c", 0, 0.5, 0], ["Te", "8i", 0.1557, 0.1557, 0.7566]], "relaxed_in": "r²SCAN+rVV10", "starting_structure": "a calculated one, made by putting other elements into a structure from the Materials Project or the Crystallography Open Database and relaxing it with the learned potential PET-OMat"}, "ground_state": {"method": "r²SCAN+rVV10", "program": "our DFT code", "energy_above_hull_meV_per_atom": 21, "magnetic_order": "none"}, "notes_on_the_results": {"notes": ["The remaining notes are on the crystal's structure and ground state.", "Spin–orbit coupling takes the ground state's density of states at the Fermi level from 0.30 to 0.19 per eV per atom."]}, "run_times": {"this_property": ["Our DFT code, r²SCAN+rVV10 single point with Bader charges (15 atoms, 160 k-points): 50 s on 16 vCPUs (Intel Xeon)."]}}